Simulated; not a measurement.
{"formula": "BaBi2O6", "space_group": "Fddd", "property": "Seebeck coefficient against doping and temperature", "of": {"carriers": "electrons"}, "method": {"name": "Boltzmann equation at a constant relaxation time, on r²SCAN's bands with spin–orbit coupling", "program": "The DFT code and BoltzTraP2 26.3.1", "known_error": "In our only tests with gaps over 1 eV in r²SCAN, on three oxides and TiCoSb, whose gaps reach 2.2 eV, it fell short of all 14 measured coefficients, typically by a third. Our checks add no k-points between the lines that a note describes, so a value can occasionally be off by several times what they show, above all where many bands cross near an edge, as in a supercell."}, "notes": ["Each mass is that of one parabolic band with as many electrons and the same conductivity or Seebeck coefficient.", "The values without an axis are for grains of all orientations side by side.", "While one sign of carrier conducts, the coefficient depends on how the relaxation time changes with energy, and not on its length. The second set of values has scattering in proportion to the density of states, which in doped crystals missed measurements by more, nearly always falling short, and sometimes had the wrong sign.", "The highest power factor is sought among the dopings of 10¹⁷ to 10²¹ per cm³ that give the coefficient the carriers' own sign, and leave the Fermi level within 0.5 eV of the gap.", "Doping only moves the Fermi level in the static crystal's bands, which is crude at 10²¹ per cm³. Phonon drag and polarons are left out, and whether the crystal can be so doped or so heated isn't calculated.", "The remaining notes are on the crystal's structure and ground state.", "The gap in r²SCAN is typically 20 to 30% too narrow, by our tests."], "caution": "Some of these results are doubtful; see the notes after them.", "structure": {"origin_choice": 2, "cell": {"a": 7.96, "b": 8.138, "c": 19.291}, "sites": [["Ba", "8a", 0.125, 0.125, 0.125], ["Bi", "16g", 0.125, 0.125, 0.5403], ["O", "16e", 0.4572, 0.125, 0.125], ["O", "32h", 0.087, 0.3695, 0.027]], "relaxed_in": "r²SCAN", "starting_structure": "a guess, made by putting other elements into another crystal's structure, and relaxing or resizing it with learned potentials"}, "values": {"net_doping_per_cm3": [1e+18, 1e+19, 1e+20, 1e+21], "seebeck_coefficient_microvolt_per_K": {"300 K": [-396, -207, -67, null], "600 K": [-489, -294, -123, null], "900 K": [-544, -348, -166, null]}, "seebeck_coefficient_with_scattering_by_density_of_states_microvolt_per_K": {"300 K": [-348, -162, -37, null], "600 K": [-435, -241, -76, null], "900 K": [-486, -290, -110, null]}, "seebeck_coefficient_by_axis_microvolt_per_K": {"a": {"300 K": [-396, -206, -66, null], "600 K": [-488, -293, -122, null], "900 K": [-544, -347, -165, null]}, "b": {"300 K": [-396, -206, -66, null], "600 K": [-488, -293, -122, null], "900 K": [-544, -347, -165, null]}, "c": {"300 K": [-397, -207, -67, null], "600 K": [-489, -294, -123, null], "900 K": [-546, -349, -167, null]}}, "conductivity_over_relaxation_time_1e18_per_ohm_m_s": {"300 K": [0.057, 0.56, 5.1, null], "600 K": [0.053, 0.53, 4.8, null], "900 K": [0.049, 0.49, 4.5, null]}, "conductivity_over_relaxation_time_by_axis_1e18_per_ohm_m_s": {"a": {"300 K": [0.056, 0.55, 5.0, null], "600 K": [0.052, 0.51, 4.7, null], "900 K": [0.048, 0.47, 4.4, null]}, "b": {"300 K": [0.054, 0.54, 4.8, null], "600 K": [0.05, 0.5, 4.6, null], "900 K": [0.046, 0.46, 4.3, null]}, "c": {"300 K": [0.061, 0.6, 5.4, null], "600 K": [0.057, 0.56, 5.2, null], "900 K": [0.053, 0.52, 4.9, null]}}, "undoped_seebeck_coefficient_microvolt_per_K": {"900 K": -827}, "undoped_seebeck_coefficient_with_scattering_by_density_of_states_microvolt_per_K": {"900 K": -906}, "undoped_seebeck_coefficient_by_axis_microvolt_per_K": {"a": {"900 K": -850}, "b": {"900 K": -809}, "c": {"900 K": -823}}, "undoped_conductivity_over_relaxation_time_1e18_per_ohm_m_s": {"900 K": 0.00037}, "undoped_conductivity_over_relaxation_time_by_axis_1e18_per_ohm_m_s": {"a": {"900 K": 0.00036}, "b": {"900 K": 0.00035}, "c": {"900 K": 0.0004}}, "undoped_carriers_of_each_sign_per_cm3": {"900 K": 7100000000000000.0}, "fermi_level_above_the_conduction_band_bottom_eV": {"300 K": [-0.05, 0.02, 0.15, null], "600 K": [-0.16, -0.04, 0.14, null], "900 K": [-0.3, -0.12, 0.1, null]}, "conductivity_mass_in_electron_masses": {"300 K": [0.49, 0.5, 0.56, null], "600 K": [0.53, 0.54, 0.58, null], "900 K": [0.58, 0.58, 0.62, null]}, "seebeck_mass_in_electron_masses": {"300 K": [0.47, 0.47, 0.49, null], "600 K": [0.48, 0.48, 0.5, null], "900 K": [0.5, 0.5, 0.51, null]}, "highest_power_factor_over_relaxation_time_1e10_W_per_m_K2_s": {"300 K": 2.7, "600 K": 7.3, "900 K": 13}, "doping_at_that_power_factor_per_cm3": {"300 K": 3e+19, "600 K": 8e+19, "900 K": 1e+20}, "seebeck_coefficient_at_that_power_factor_microvolt_per_K": {"300 K": -133, "600 K": -137, "900 K": -145}, "gap_of_these_bands_eV": 1.64}, "ground_state": {"method": "r²SCAN", "program": "dft", "energy_above_hull_meV_per_atom": 24, "magnetic_order": "none"}, "notes_on_the_results": {"notes": ["The bands have a gap of 1.64 eV, against a gap of 1.61 eV without spin–orbit coupling.", "Within 0.3 eV of their bottom, the conduction bands have minima at Γ (one valley).", "The sums count the calculated bands' states within 1.2 eV of the band edges, with BoltzTraP2's limit on the Fermi function's argument (fd._FD_XMAX) set to 60. For the second set, our script finds the mean squared velocity at each energy in bins of 0.005 meV, on up to eight randomly shifted k-meshes.", "BoltzTraP2 interpolated the bands from 274 k-points that symmetry leaves distinct, and misses further points near the edges by about 1 meV. The crystal's lattice planes lie up to 9.6 Å apart, so each k-point near a band edge was put on a line of 12 across the zone, at right angles to those planes. As a check, the sums were repeated with lines of half as many, and with a Fourier series that is smoother from one line to the next, each time with other random shifts. That changes the given tables of Seebeck coefficients and conductivities by 4% or less, with a coefficient's size taken as at least 86 μV/K and at most 500.", "The undoped values hang on the gap, and the coefficient above all on the assumption that electrons and holes have the same relaxation time. At 900 K they hold only for a perfect crystal, since a real one's defects can outnumber so few carriers. At 300 and 600 K so few carriers cross the gap that they aren't given.", "A null Seebeck coefficient at one doping is where the Fermi level would lie over 0.5 eV beyond the gap, which wasn't calculated.", "The remaining notes are on the crystal's structure and ground state.", "The crystal lies 24 meV per atom above another structure of this formula, one built by analogy with a form of SrBi₂O₆, in space group P-31m."]}, "run_times": {"this_property": ["r²SCAN+SOC single point with band energies, 3 runs (18 atoms, 32 k-points): from 18 s (bands at 25 k-points) to 32 s (bands at 57 k-points) on 16 vCPUs (AMD EPYC), summing to 71 s.", "r²SCAN+SOC single point with band energies (18 atoms, 32 k-points, bands at 194 k-points): 2.5 min on 16 vCPUs (Intel Xeon).", "BoltzTraP2, band interpolation and Boltzmann transport, 3 runs (18 atoms, 20 bands): from 17 s (191 irreducible k-points) to 25 s (274 irreducible k-points) on 4 vCPUs (AMD EPYC), summing to 60 s.", "BoltzTraP2, band interpolation and search for valleys (18 atoms, 20 bands, 86 irreducible k-points): 3 s on 4 vCPUs (AMD EPYC).", "Together these used 64 vCPU-minutes."]}}